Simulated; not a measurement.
{"material": "amorphous SrTiO₃", "defect": "F in place of O", "method": "These results are calculated by density functional theory, in the hybrid HSE06 unless a key names another functional. The film is modelled by 6 periodic cells, with no surface, which were chosen from 8 for a low energy and a wide gap. First the learned potential PET-MAD-S 1.6 quenched them from the melt at about 60 K/ps, with springs to keep hot anions from pairing. r²SCAN then aged each by keeping whichever of over 100 local disturbances lowered it, and r²SCAN+rVV10 relaxed it to zero stress. Plain r²SCAN then relaxed its atoms once more. Each site is a random O atom of a cell. The film only relaxes about the defect, and isn't melted or annealed with it, so an impurity that was there during growth may be bonded otherwise. Our plane-wave PAW DFT code relaxed each charge at fixed volume and spin, first in r²SCAN (500 eV) from distorted starts and from the neighbouring charges' structures, and then in HSE06 (450 eV) from the best of those, at Γ. Spin–orbit coupling and zero-point motion are left out. Charged cells have Kumagai and Oba's correction, and vertical levels that of Gake et al., both in our own code, with the film's dielectric constants from perturbation theory in r²SCAN, at Γ in one to three of its cells.", "known_error": "In our tests, mostly on vacancies, H and main-group guests in oxides and nitrides, a site's thermodynamic level in HSE06 moved by 0.05 eV in VASP at the same structures (root mean square), by 0.2 in a cell four times as large, and by 0.2 with 60% more starts, which moved a mean of six sites by 0.1. Most hardly moved, and a few by 1 eV or more. Those starts moved HSE06's vertical levels by 0.4 eV, and formation energies in both HSE06 and r²SCAN by 0.2, apart from two sites in Si₃N₄. Where we compared them, HSE06's gaps of such cells lay from about 1.5 eV under measured ones (SiO₂ and AlN) to about 1 over (Nb₂O₅), so whether a level near an edge is in a real film's gap isn't settled.", "check_against_measurements": "In HSE06, eleven vertical levels in amorphous oxides were 0.9 eV from measured absorption, photoemission and detrapping energies (root mean square), which misses our bar of 0.6, though an absorption also has the attraction that these leave out. The error in a change was 1.2 eV, against 2.1 for predicting none. HSE06's thermodynamic levels in two silicate glasses failed against redox potentials in melts: under 80% of pairs were in order, and changes were worse than predicting none. A melt compensates each charge and these cells don't, and the errors follow the defect's charge, by about 1 eV for each unit.", "definitions": "A level is the Fermi level at which two relaxed charges are equal in energy, whatever barrier lies between them. A vertical level keeps the atoms of its first charge, and has no attraction between electron and hole. Each method's edges are its own highest filled and lowest empty levels of the same cell with nothing added. They can be tail states, and they and the film's own traps can lie on the miscoordinated atoms that a fast quench leaves. U is the level at which a charge gains an electron less that at which it loses one. It is given only at sites where every carrier is on or beside the defect, so its mean needn't be the difference of the mean levels. A carrier counts as spread if under about half of it lies in a sphere of 15 atoms' volume. So small a cell can't hold a shallow, hydrogen-like state. A state with no unpaired electron is spin-restricted. Each method has its own state of each charge, which is the lowest that it found, except that one with a spread carrier has to be 0.7 eV lower to count, and one with a carrier trapped elsewhere 0.5 eV. Charges that weren't tried can be lower, as the film itself can trap further carriers. A bond is any contact within 0.45 Å of the covalent radii's sum that no third atom bridges at over 80°. Formation energies have the Fermi level at the method's own valence edge, and exchange atoms with F₂ molecules and O₂ molecules. They leave out what the glass itself gained, where undoing the defect shows a gain. An atom's spin or share is that in its Voronoi cell.", "charges_tried": ["+1", "0", "−1"], "site": "4 of 6", "place_angstrom": [1.67, 3.46, 6.58], "bonds_of_the_O_that_was_there_in_r2scan": "Ti at 1.89, Ti at 1.95, Sr at 2.42, Sr at 2.45 Å", "the_host_cells_atoms_by_number_of_bonds_in_r2scan": {"O": {"2": 1, "3": 5, "4": 33, "5": 22, "6": 2}, "Sr": {"6": 5, "7": 6, "8": 7, "9": 2, "11": 1}, "Ti": {"5": 8, "6": 13}}, "structure_before_relaxing_made_from_the_r2scan_host": {"lattice_angstrom": [[11.623, 0.086, 0.203], [0.08, 11.155, -0.234], [0.199, -0.234, 11.164]], "positions_angstrom": {"O1": [11.11, 8.14, 3.81], "O2": [3.4, 0.65, 3.55], "O3": [3.21, 3.46, 8.65], "O4": [3.97, 2.57, 1.75], "O5": [3.68, 6.94, 3.27], "O6": [11.49, 10.85, 5.06], "O7": [1.55, 6.43, 5.13], "O8": [6.95, 2.61, 6.33], "O9": [7.47, 6.14, 0.04], "O10": [7.49, 2.05, 10.64], "O11": [10.13, 10.28, 2.56], "O12": [7.24, 10.14, 2.81], "O13": [3.81, 10.5, 0.5], "O14": [6.5, 9.75, 10.36], "O15": [1.1, 6.54, 2.18], "O16": [7.29, 4.49, 8.95], "O17": [10.37, 5.46, 4.07], "O18": [10.84, 2.61, 5.48], "O19": [9.62, 5.87, 9.47], "O20": [6.92, 5.01, 4.86], "O21": [10.44, 7.16, 7.26], "O22": [8.85, 0.82, 4.83], "O23": [8.97, 4.5, 6.59], "O24": [1.11, 10.82, 2.01], "O25": [4.11, 9.79, 8.97], "O26": [4.5, 1.27, 10.24], "O27": [3.69, 7.41, 7.59], "O28": [6.47, 0.23, 7.85], "O29": [5.44, 8.29, 1.17], "O30": [1.37, 2.44, 2.83], "O31": [5.07, 9.1, 5.41], "O32": [5.28, 3.84, 10.75], "O33": [1.53, -1.08, 10.09], "O34": [9.07, 6.86, 1.97], "O35": [2.56, 4.17, 11.43], "O36": [2.23, 0.94, 8.79], "O37": [6.06, 7.23, 9.67], "O38": [6.73, 4.07, 1.74], "O39": [2.04, 1.56, 0.28], "O40": [11.88, 12.34, 7.32], "O41": [1.95, 9.81, 7.21], "O42": [1.0, 7.49, 8.68], "O43": [10.41, 7.88, -0.2], "O44": [7.34, 1.69, 2.69], "O45": [6.11, 0.27, 5.12], "O46": [1.86, 9.1, 3.93], "O47": [3.98, 2.0, 6.27], "O48": [5.12, 4.59, 7.12], "O49": [0.36, 3.55, 9.21], "O50": [10.92, 9.75, 8.68], "O51": [8.57, 8.22, 9.12], "O52": [8.54, 11.24, 0.61], "O53": [9.89, 2.08, 2.1], "O54": [6.88, 7.75, 4.09], "O55": [3.34, 7.62, 10.31], "O56": [10.95, 5.43, 1.13], "O57": [10.36, 1.29, 10.52], "O58": [9.04, 1.12, 7.44], "O59": [7.16, 6.52, 7.28], "O60": [9.22, 3.81, 11.27], "O61": [7.91, 9.56, 5.97], "O62": [3.8, 4.24, 4.76], "Sr63": [2.61, 4.55, 2.73], "Sr64": [7.93, 8.8, 0.78], "Sr65": [4.36, 5.59, 9.25], "Sr66": [5.87, 0.79, 0.88], "Sr67": [6.24, 6.29, 2.4], "Sr68": [6.28, 8.84, 7.84], "Sr69": [0.44, 8.44, 6.09], "Sr70": [8.75, 7.08, 5.44], "Sr71": [4.78, 6.62, 5.5], "Sr72": [5.73, 2.47, 8.61], "Sr73": [0.3, 2.85, 11.68], "Sr74": [4.07, -0.26, 6.91], "Sr75": [9.58, 3.28, 8.81], "Sr76": [4.07, 9.48, 2.87], "Sr77": [11.09, 10.5, 0.31], "Sr78": [11.42, 5.0, 6.3], "Sr79": [5.34, 2.36, 4.06], "Sr80": [8.9, 3.42, 4.0], "Sr81": [13.21, 1.59, 5.3], "Sr82": [8.6, 10.82, 9.1], "Sr83": [1.09, 6.52, -0.32], "Ti84": [5.09, 8.64, 10.75], "Ti85": [7.66, 6.33, 9.13], "Ti86": [6.98, 4.16, 0.04], "Ti87": [10.41, 7.78, 8.99], "Ti88": [8.44, 0.3, 2.99], "Ti89": [7.17, 4.59, 6.58], "Ti90": [0.86, 10.81, 8.22], "Ti91": [10.32, 1.08, 6.12], "Ti92": [1.6, 2.68, 8.3], "Ti93": [11.67, 9.97, 3.46], "Ti94": [2.65, 8.35, 8.69], "Ti95": [6.72, 9.48, 4.64], "Ti96": [7.35, 0.8, 6.34], "Ti97": [3.55, 3.05, 0.04], "Ti98": [3.61, 3.7, 6.47], "Ti99": [8.92, 1.93, 0.59], "Ti100": [10.75, 6.55, 2.76], "Ti101": [1.93, 7.31, 3.64], "Ti102": [9.43, 5.97, 0.23], "Ti103": [2.33, 1.12, 2.14], "Ti104": [3.28, 11.07, 10.12], "F105": [1.67, 3.46, 6.58]}}, "gap_in_hse06_ev": 4.8, "gap_in_r2scan_ev": 3.43, "levels": [{"charges": "+1/0", "above_valence_edge_in_hse06_ev": 3.92, "below_conduction_edge_in_hse06_ev": 0.88, "above_valence_edge_in_r2scan_ev": 3.33, "notes_on_hse06": ["Here the spin changes on the atoms beside the F, and hardly on the F itself."]}, {"charges": "0/−1", "above_valence_edge_in_hse06_ev": 3.94, "below_conduction_edge_in_hse06_ev": 0.86, "above_valence_edge_in_r2scan_ev": 3.27, "notes_on_hse06": ["Here a carrier lies mainly on the film's atoms beyond the defect's first neighbours at charge −1, in a trap that the film has anyway or that the defect made."]}], "vertical_levels": [{"from_charge": "0", "to_charge": "+1", "above_valence_edge_in_hse06_ev": 2.55, "below_conduction_edge_in_hse06_ev": 2.25}], "states_in_hse06": [{"charge": "+1", "unpaired_electrons": 0, "lowest_of_the_charges_tried_at_fermi_levels": "below 3.92 eV", "formation_energy_in_hse06_ev": -3.33, "formation_energy_in_r2scan_ev": -2.57, "correction_included_in_hse06_ev": 0.1, "bonds_of_the_added_F": "Ti at 2.08, Ti at 2.14, Sr at 2.40, Sr at 2.41 Å", "other_minima": [{"uncorrected_energy_over_this_in_hse06_ev": 0.33, "unpaired_electrons": 0}], "unpaired_electrons_tried_in_either_method": [0], "starts": {"HSE06": 2, "r²SCAN": 8}, "largest_force_ev_per_angstrom": 0.01, "relaxed_positions_of_atoms_that_moved_over_0.15_angstrom": {"O3": [2.87, 3.81, 8.38], "O4": [4.17, 2.89, 1.95], "O12": [7.11, 10.38, 2.75], "O20": [6.74, 5.1, 4.86], "O23": [8.9, 4.55, 6.46], "O24": [0.98, 10.68, 2.04], "O27": [3.71, 7.66, 7.57], "O30": [1.26, 2.32, 3.0], "O31": [5.16, 8.95, 5.18], "O34": [9.2, 6.84, 1.84], "O36": [1.92, 1.24, 9.28], "O38": [6.97, 4.21, 1.72], "O39": [2.22, 1.56, 0.58], "O40": [11.95, 12.49, 7.4], "O41": [1.94, 10.11, 7.29], "O44": [7.26, 1.81, 2.8], "O47": [3.79, 1.9, 6.48], "O49": [0.22, 3.64, 9.16], "O54": [7.21, 7.92, 3.69], "O62": [3.65, 4.19, 4.9], "Sr63": [2.44, 4.47, 2.88], "Sr64": [7.86, 8.76, 1.13], "Sr67": [6.04, 6.21, 2.53], "Sr69": [0.64, 8.47, 6.21], "Sr71": [4.52, 6.58, 5.58], "Sr74": [4.17, -0.42, 6.8], "Sr77": [11.03, 10.34, 0.31], "Sr78": [11.32, 5.05, 6.19], "Sr81": [13.19, 1.4, 5.43], "Ti88": [8.39, 0.47, 2.91], "Ti90": [0.79, 10.93, 8.36], "Ti92": [1.38, 2.68, 8.34], "Ti93": [11.52, 9.89, 3.52], "Ti94": [2.68, 8.47, 8.79], "Ti95": [6.78, 9.49, 4.5], "Ti97": [3.68, 3.11, 0.28], "Ti103": [2.12, 0.96, 2.3], "F105": [1.5, 3.42, 6.4]}}, {"charge": "0", "unpaired_electrons": 1, "carriers": "on or beside the defect", "lowest_of_the_charges_tried_at_fermi_levels": "above 3.92 eV and below 3.94 eV", "formation_energy_in_hse06_ev": 0.59, "formation_energy_in_r2scan_ev": 0.76, "bonds_of_the_added_F": "Ti at 2.10, Ti at 2.10, Sr at 2.41, Sr at 2.44 Å", "atoms_with_most_spin": [{"atom": "Ti92", "spin": 0.85, "from_the_added_atom_angstrom": 2.1, "bonds": "O at 1.77, O at 1.98, O at 1.98, F at 2.10, O at 2.21 Å"}], "other_minima": [{"uncorrected_energy_over_this_in_hse06_ev": -0.11, "unpaired_electrons": 1, "carriers": "some trapped elsewhere in the film"}], "unpaired_electrons_tried_in_either_method": [1], "starts": {"HSE06": 2, "r²SCAN": 14}, "largest_force_ev_per_angstrom": 0.022, "relaxed_positions_of_atoms_that_moved_over_0.15_angstrom": {"O3": [3.11, 3.65, 8.35], "Ti92": [1.44, 2.6, 8.27], "F105": [1.61, 3.49, 6.38]}}, {"charge": "−1", "unpaired_electrons": 2, "carriers": "some trapped elsewhere in the film", "lowest_of_the_charges_tried_at_fermi_levels": "above 3.94 eV", "formation_energy_in_hse06_ev": 4.53, "formation_energy_in_r2scan_ev": 4.04, "correction_included_in_hse06_ev": 0.13, "bonds_of_the_added_F": "Ti at 2.13, Sr at 2.35, Sr at 2.45, Sr at 2.55 Å", "atoms_with_most_spin": [{"atom": "Ti85", "spin": 0.83, "from_the_added_atom_angstrom": 7.3, "bonds": "O at 1.94, O at 2.04, O at 2.08, O at 2.10, O at 2.14, O at 2.17 Å"}, {"atom": "Ti92", "spin": 0.81, "from_the_added_atom_angstrom": 3.3, "bonds": "O at 1.76, O at 1.88, O at 1.96, O at 2.14 Å"}], "other_minima": [{"uncorrected_energy_over_this_in_hse06_ev": 0.12, "unpaired_electrons": 2}, {"uncorrected_energy_over_this_in_hse06_ev": 0.24, "unpaired_electrons": 2}, {"uncorrected_energy_over_this_in_hse06_ev": 0.54, "unpaired_electrons": 0}, {"uncorrected_energy_over_this_in_hse06_ev": 0.6, "unpaired_electrons": 2}], "unpaired_electrons_tried_in_either_method": [0, 2], "starts": {"HSE06": 5, "r²SCAN": 19}, "largest_force_ev_per_angstrom": 0.043, "relaxed_positions_of_atoms_that_moved_over_0.15_angstrom": {"O3": [2.51, 4.07, 7.76], "O13": [3.69, 10.67, 0.55], "O19": [9.74, 5.96, 9.71], "O20": [7.07, 4.98, 4.89], "O30": [1.34, 2.31, 2.72], "O32": [5.16, 3.84, 10.59], "O38": [6.43, 4.06, 1.69], "O43": [10.6, 8.31, -0.27], "O47": [3.77, 2.05, 6.17], "O49": [0.16, 3.48, 9.16], "O50": [10.97, 9.8, 8.54], "O60": [9.08, 3.75, 11.41], "O62": [4.15, 4.39, 4.59], "Sr63": [2.5, 4.44, 2.88], "Sr65": [4.22, 5.58, 9.12], "Sr78": [11.53, 5.03, 6.48], "Sr80": [9.0, 3.41, 4.12], "Ti86": [6.79, 4.15, 0.02], "Ti92": [1.41, 2.63, 8.28], "Ti98": [3.63, 3.81, 6.23], "Ti102": [9.29, 5.78, 0.33], "F105": [1.76, 3.74, 5.22]}}]}